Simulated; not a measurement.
{"formula": "Pb3FeF9·H2O", "space_group": "P-1", "property": "dielectric response", "method": {"name": "r²SCAN+U (U = 2.5 eV on Fe) finite displacements for the vibrations and the Born charges, by forces and Berry phases, and HSE06 perturbation theory for the electronic permittivity, at 0 K, in its magnetic order", "program": "dft", "known_error": "In our tests of this method on magnetic insulators in which HSE06 gave a value, most of them with a U, the electronic permittivity was typically 5% from the measured one (12 crystals, whose mean errors reached 10%), and the static one typically 7% (15, many measured at room temperature, whose mean errors reached 21%), but no tested crystal was molecular or hydrogen-bonded."}, "notes": ["Perturbation theory here doesn't take r²SCAN with spin, so the electronic permittivity is HSE06's, on the same structure.", "Harmonic stretches of bonds to H lie several per cent above the real ones.", "Any group that turns in the real crystal, and would add to the static permittivity, is held here in one orientation.", "The indices and the reflectance, at normal incidence, hold well below the gap and above the vibrations, and the polarisability is by Clausius and Mossotti's relation. A single permittivity is a mean over directions, and the single index and the reflectance follow from the mean electronic permittivity. The principal indices are listed lowest first, and the birefringence is their spread.", "Tensors have x along a and y in the plane of a and b, and a Born tensor is that of the atom at its site's listed position, with a row for each direction of the field. An element's sites are numbered in the structure's order.", "The listed frequencies are harmonic, at Γ and transverse, with each degenerate set given once. Stability away from Γ wasn't calculated.", "The values leave out spin–orbit coupling.", "The remaining notes are on the crystal's structure and ground state.", "In our tests on five chlorides and bromides, the gap in r²SCAN with a U was up to 1.5 eV too narrow. We have tested no fluoride, whose gap may be several eV too narrow.", "r²SCAN+U can choose the wrong magnetic order, or give one to a crystal that really has none."], "structure": {"cell": {"a": 5.738, "b": 5.906, "c": 12.831, "alpha": 98.15, "beta": 95.46, "gamma": 90.72}, "sites": [["Pb", "2i", 0.1959, 0.3894, 0.1385], ["Pb", "2i", 0.2103, 0.9913, 0.3865], ["Pb", "2i", 0.2984, 0.5488, 0.6166], ["Fe", "2i", 0.2895, 0.1123, 0.8115], ["O", "2i", 0.164, 0.7267, 0.0136], ["H", "2i", 0.1226, 0.8491, 0.0678], ["H", "2i", 0.3256, 0.7588, 1.0017], ["F", "2i", -0.0126, 0.7415, 0.4928], ["F", "2i", 0.0181, 0.0199, 0.1712], ["F", "2i", 0.1046, 0.3741, 0.7746], ["F", "2i", 0.2694, 0.3616, 0.3287], ["F", "2i", 0.2312, 0.9837, 0.6604], ["F", "2i", 0.353, 0.2338, 0.9567], ["F", "2i", 0.4427, 0.7315, 0.2302], ["F", "2i", 0.4378, 0.8292, 0.828], ["F", "2i", 0.4937, 0.7466, 0.491]], "relaxed_in": "r²SCAN+U (U = 2.5 eV on Fe)", "starting_structure": "a measured one from the Crystallography Open Database"}, "values": {"static_permittivity": 27.3, "electronic_permittivity": 2.97, "ionic_permittivity": 24.3, "refractive_index": 1.72, "principal_refractive_indices": [1.714, 1.725, 1.733], "birefringence": 0.019, "reflectance_below_the_gap": 0.071, "electronic_polarisability_Å3_per_formula_unit": 20.3, "static_permittivity_tensor": [[30.5, 1.9, 10.3], [1.9, 23.4, -1.7], [10.3, -1.7, 27.9]], "electronic_permittivity_tensor": [[2.96, -0.01, 0.02], [-0.01, 3.0, 0], [0.02, 0, 2.95]], "born_charges_e": [{"site": "Pb1", "mean": 3.35, "tensor": [[3.0, -0.08, 0.22], [-0.28, 3.32, -0.13], [0.15, -0.1, 3.72]]}, {"site": "Pb2", "mean": 3.18, "tensor": [[3.25, 0.01, -0.03], [-0.06, 3.35, -0.13], [0.02, -0.19, 2.93]]}, {"site": "Pb3", "mean": 3.19, "tensor": [[3.28, 0.12, 0.01], [0.22, 3.34, 0.11], [0.04, 0.17, 2.95]]}, {"site": "Fe", "mean": 3.64, "tensor": [[3.61, -0.12, 0.09], [0.17, 3.7, 0.07], [0.01, 0.05, 3.63]]}, {"site": "O", "mean": -1.19, "tensor": [[-1.1, 0.04, -0.12], [0.04, -1.15, 0.24], [-0.23, 0.19, -1.33]]}, {"site": "H1", "mean": 0.57, "tensor": [[0.42, -0.18, -0.23], [-0.22, 0.57, 0.27], [-0.26, 0.23, 0.72]]}, {"site": "H2", "mean": 0.53, "tensor": [[0.84, 0.02, -0.05], [0.1, 0.34, -0.08], [0.06, -0.06, 0.41]]}, {"site": "F1", "mean": -1.58, "tensor": [[-1.59, -0.08, 0.01], [-0.15, -1.65, -0.11], [0.06, -0.15, -1.51]]}, {"site": "F2", "mean": -1.42, "tensor": [[-1.53, -0.55, 0.14], [-0.55, -1.55, 0.06], [0.17, 0.12, -1.18]]}, {"site": "F3", "mean": -1.48, "tensor": [[-1.54, 0.53, 0.34], [0.53, -1.71, 0.09], [0.32, 0.11, -1.19]]}, {"site": "F4", "mean": -1.56, "tensor": [[-1.46, -0.32, -0.22], [-0.26, -1.54, 0.41], [-0.26, 0.49, -1.67]]}, {"site": "F5", "mean": -1.46, "tensor": [[-1.47, 0.2, -0.22], [0.14, -1.4, -0.36], [-0.21, -0.38, -1.53]]}, {"site": "F6", "mean": -1.35, "tensor": [[-1.07, 0.04, 0.12], [-0.01, -0.76, -0.39], [0.1, -0.35, -2.22]]}, {"site": "F7", "mean": -1.46, "tensor": [[-1.66, -0.52, 0.1], [-0.5, -1.52, -0.14], [0.11, -0.17, -1.2]]}, {"site": "F8", "mean": -1.37, "tensor": [[-1.44, 0.81, -0.19], [0.7, -1.7, 0.08], [-0.16, 0.03, -0.98]]}, {"site": "F9", "mean": -1.59, "tensor": [[-1.55, 0.07, 0.04], [0.14, -1.67, 0.01], [0.08, 0.01, -1.55]]}], "infrared_active_frequencies_cm-1": [39, 46, 51, 62, 68, 81, 87, 91, 101, 111, 117, 120, 126, 144, 147, 152, 160, 169, 176, 194, 196, 201, 209, 221, 226, 234, 250, 261, 266, 269, 285, 315, 339, 351, 389, 421, 439, 490, 514, 581, 614, 705, 1642, 3494, 3602], "permittivity_that_each_adds": [5.71, 0.83, 0.6, 2.51, 0.68, 0.94, 1.6, 2.25, 2.35, 0.06, 0.82, 0.42, 2.01, 0.25, 0.5, 0.19, 0.14, 0.27, 0.15, 0.07, 0.01, 0.09, 0.1, 0.11, 0.06, 0.27, 0.13, 0.15, 0.04, 0.16, 0.03, 0.05, 0.02, 0.04, 0.01, 0.23, 0.21, 0.1, 0.03, 0.03, 0.02, 0.03, 0.0, 0.01, 0.01], "other_optical_frequencies_cm-1": [41, 43, 50, 54, 55, 64, 67, 70, 88, 96, 99, 108, 112, 117, 131, 145, 149, 163, 164, 169, 172, 180, 197, 207, 214, 225, 229, 241, 241, 249, 265, 271, 274, 287, 306, 318, 354, 372, 422, 438, 485, 524, 563, 621, 759, 1642, 3487, 3605], "highest_polar_longitudinal_frequency_cm-1": 3612}, "ground_state": {"method": "r²SCAN+U", "program": "dft", "energy_above_hull_meV_per_atom": 0, "magnetic_order": "antiferromagnetic"}, "notes_on_the_results": {"notes": ["Of the 24.3 that the ions add to the mean permittivity, 5.71 comes from the vibration at 39 cm⁻¹ (kinetic energy 80% Pb and 14% F), 2.51 from that at 62 cm⁻¹ (72% Pb and 21% F) and 2.35 from that at 101 cm⁻¹ (63% F and 24% Pb). The polar vibrations' mean frequency, weighted by what each adds and taken over inverse squares, is 62 cm⁻¹.", "The lowest optical vibration's kinetic energy is 80% Pb and 14% F, and the highest one's 93% H.", "The structure's symmetry forbids piezoelectricity.", "For comparison, the crystal was relaxed again and calculated wholly in PBEsol, with a U of 3.5 eV on Fe. Its volume there is 0.4% smaller. Its gap on the k-mesh is then 2.35 eV. That gives a mean electronic permittivity of 3.41 and a static one of 27.6, with the lowest vibration at 38 cm⁻¹. That relaxation, and any run in PBEsol with phonons or Berry phases, count in this record's times, but not in its values."]}, "run_times": {"this_property": ["r²SCAN+U finite-difference Γ-point phonons with their ground state (64 atoms, 12 k-points, spin-polarised): 90 min on 16 vCPUs (Intel Xeon).", "r²SCAN+U single point with Berry-phase polarisation, 97 runs (64 atoms, 16 k-points, spin-polarised): 28 s to 1.9 min each on 16 vCPUs, summing to 2.1 h.", "HSE06 single point (64 atoms, 4 k-points, spin-polarised): 1.9 min on 16 vCPUs (Intel Xeon).", "HSE06 DFPT permittivity and Born charges with their ground state (64 atoms, 4 k-points, further k-points of its own for the field's response, spin-polarised): 35 min on 32 vCPUs (Intel Xeon).", "PBEsol+U single point (64 atoms, 12 k-points, spin-polarised): 21 s on 16 vCPUs (Intel Xeon).", "PBEsol+U relaxation, 2 runs (64 atoms, spin-polarised): 32 s (56 k-points, 2 steps) and 2.5 min (12 k-points, 12 steps) on 16 vCPUs.", "PBEsol+U single point with band energies, 3 runs (64 atoms, 56 k-points, spin-polarised): from 74 s (bands at 15 k-points) to 3.3 min (bands at 86 k-points) on 16 vCPUs (Intel Xeon), summing to 6.5 min.", "PBEsol+U DFPT Γ-point phonons, permittivity and Born charges with their ground state (64 atoms, 20 k-points, further k-points of its own for the field's response, spin-polarised): 30 min on 16 vCPUs (AMD EPYC).", "Together these used 87 vCPU-hours."]}}